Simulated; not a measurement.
{"formula": "GdMgGa", "space_group": "P-62m", "property": "Mössbauer parameters", "of": {"nucleus": "155Gd"}, "method": {"name": "r²SCAN", "program": "dft", "known_error": "In our tests its isomer shifts missed 17 measured ones by 0.02 mm/s on average, of a range of 0.7."}, "notes": ["The parameters are for atoms at rest. Velocities are for the γ ray of 86.5 keV. The coupling is eQVzz, for the ground level's tabulated quadrupole moment Q of +1270 mb (Stone, IAEA, INDC(NDS)-0833, 2021).", "The isomer shift is against a source in SmPd₃, from the density at the nucleus by a straight line that is fitted to the measured shifts of 17 sites. Thirteen of those sites are in closely related silicides, and none is in an oxide. In our tests on three metals, Vzz was 0.4 to 1.6 times the measured one.", "Spin–orbit coupling is left out, which can move the gradients at and beside Gd. In our tests it moved some heavy elements' by next to nothing, and Bi's in Bi₂Se₃ by over half.", "The gradients are those of the magnetic state, whose order, uneven filling of the orbitals or slight distortion can give a site a gradient or an asymmetry that the structure's symmetry forbids.", "Where the asymmetry is near 1, the signs and Vzz's axis say little.", "A range runs over a site's atoms, which the magnetic state makes differ.", "The remaining notes are on the crystal's structure and ground state.", "A non-collinear magnetic order, of which none was calculated, may be lower.", "r²SCAN can choose the wrong magnetic order in a metal."], "caution": "The crystal's structure or ground state is in some doubt; see the notes after the results.", "structure": {"cell": {"a": 7.325, "c": 4.449}, "sites": [["Gd", "3f", 0.4244, 0, 0], ["Mg", "3g", 0.7569, 0, 0.5], ["Ga", "1a", 0, 0, 0], ["Ga", "2d", "1/3", "2/3", 0.5]], "relaxed_in": "r²SCAN", "starting_structure": "a calculated one from the Materials Project"}, "values": {"sites": {"Gd": {"isomer_shift_mm_per_s": 0.4, "quadrupole_coupling_mm_per_s": 5.65, "Vzz_1e21_V_per_m2": 12.8, "asymmetry": {"from": 0.9, "to": 0.92}, "Vzz_axis": "at right angles to c (towards a neighbouring Ga)"}}}, "ground_state": {"method": "r²SCAN", "program": "dft", "energy_above_hull_meV_per_atom": 0, "magnetic_order": "antiferromagnetic", "kind_of_order_is_decided_in_this_method": false}, "notes_on_the_results": {"notes": ["No hyperfine field is given, since in our tests at Eu and Gd its contact part was 3 to 8 times the whole measured field.", "The remaining notes are on the crystal's structure and ground state.", "The magnetic order is undecided, since the lowest states are too close to rank with confidence.", "In its magnetic order, a distortion shifts atoms by up to 0.01 Å, which is averaged out in the structure that is given."]}, "run_times": {"this_property": ["r²SCAN single point with electric field gradients, 2 runs (18 atoms, spin-polarised): 2.8 min (210 k-points) and 4.3 min (480 k-points) on 16 vCPUs (AMD EPYC)."]}}